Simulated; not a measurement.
{"formula": "Gd3BS6", "space_group": "Cmc2_1", "property": "Mössbauer parameters", "of": {"nucleus": "155Gd"}, "method": {"name": "r²SCAN", "program": "dft", "known_error": "In our tests its isomer shifts missed 17 measured ones by 0.02 mm/s on average, of a range of 0.7."}, "notes": ["The parameters are for atoms at rest. Velocities are for the γ ray of 86.5 keV. The coupling is eQVzz, for the ground level's tabulated quadrupole moment Q of +1270 mb (Stone, IAEA, INDC(NDS)-0833, 2021). A site's number counts its element's sites in the structure's order.", "The isomer shift is against a source in SmPd₃, from the density at the nucleus by a straight line that is fitted to the measured shifts of 17 sites. Thirteen of those sites are in closely related silicides, and none is in an oxide. In our tests on three metals, Vzz was 0.4 to 1.6 times the measured one.", "Spin–orbit coupling is left out, which can move the gradients at and beside Gd. In our tests it moved some heavy elements' by next to nothing, and Bi's in Bi₂Se₃ by over half.", "The gradients are those of the magnetic state, whose order, uneven filling of the orbitals or slight distortion can give a site a gradient or an asymmetry that the structure's symmetry forbids.", "Where the asymmetry is near 1, the signs and Vzz's axis say little.", "The remaining notes are on the crystal's structure and ground state.", "The gap in r²SCAN is typically 20 to 30% too narrow, by our tests.", "r²SCAN can choose the wrong magnetic order, or give one to a crystal that really has none."], "structure": {"cell": {"a": 10.679, "b": 13.131, "c": 6.307}, "sites": [["Gd", "4a", 0, 0.1029, 0], ["Gd", "8b", 0.1829, 0.398, 0.0885], ["B", "4a", 0, 0.3045, 0.6382], ["S", "4a", 0, 0.2917, 0.3291], ["S", "4a", 0, 0.4452, 0.7504], ["S", "8b", 0.1617, 0.0277, 0.296], ["S", "8b", 0.1477, 0.2438, 0.7704]], "relaxed_in": "r²SCAN", "starting_structure": "a guess, made by putting other elements into a known structure and scaling its cell"}, "values": {"sites": {"Gd1": {"isomer_shift_mm_per_s": 0.55, "quadrupole_coupling_mm_per_s": 4.59, "Vzz_1e21_V_per_m2": 10.4, "asymmetry": 0.1, "Vzz_axis": "at 81° to its shortest bond (to S)"}, "Gd2": {"isomer_shift_mm_per_s": 0.54, "quadrupole_coupling_mm_per_s": -4.62, "Vzz_1e21_V_per_m2": -10.5, "asymmetry": 0.88, "Vzz_axis": "at 29° to its shortest bond (to S)"}}, "mean_isomer_shift_mm_per_s": 0.54}, "ground_state": {"method": "r²SCAN", "program": "dft", "energy_above_hull_meV_per_atom": 43, "magnetic_order": "antiferromagnetic"}, "notes_on_the_results": {"notes": ["No hyperfine field is given, since in our tests at Eu and Gd its contact part was 3 to 8 times the whole measured field."]}, "run_times": {"this_property": ["r²SCAN single point with electric field gradients (40 atoms, 48 k-points, spin-polarised): 1.9 min on 16 vCPUs (Intel Xeon)."]}}